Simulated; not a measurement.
{"formula": "SnF2", "space_group": "C2/m", "property": "electric field gradients and quadrupole couplings", "method": {"name": "r²SCAN+rVV10", "program": "dft", "known_error": "In our tests on 74 crystals, 83 quadrupole couplings of various elements lay typically 10% from the measured ones, and within 25% four times in five, though small ones can be far off."}, "notes": ["The gradients are for atoms at rest. Vzz is the tensor's principal value of largest size. A site's number counts its element's sites in the structure's order.", "Spin–orbit coupling is left out, which can move the gradients at and beside Sn. In our tests it moved some heavy elements' by next to nothing, and Bi's in Bi₂Se₃ by over half.", "The remaining notes are on the crystal's structure and ground state.", "The gap of a halide in r²SCAN+rVV10 is typically 25 to 35% too narrow, by our tests."], "structure": {"cell": {"a": 8.864, "b": 4.357, "c": 6.624, "beta": 125.96}, "sites": [["Sn", "4i", 0.2456, 0, 0.2676], ["F", "4i", 0.0256, 0, 0.8314], ["F", "4i", 0.2931, 0, 0.6497]], "relaxed_in": "r²SCAN+rVV10", "starting_structure": "a calculated one from the Alexandria database"}, "values": {"sites": {"Sn": {"Vzz_1e21_V_per_m2": -22.1, "asymmetry": 0.13}, "F1": {"Vzz_1e21_V_per_m2": 7.5, "asymmetry": 0.4, "Vzz_axis": "at 14° to its shortest bond (to Sn)"}, "F2": {"Vzz_1e21_V_per_m2": -6.99, "asymmetry": 0.28, "Vzz_axis": "at 87° to its shortest bond (to Sn)"}}}, "ground_state": {"method": "r²SCAN+rVV10", "program": "dft", "energy_above_hull_meV_per_atom": 46, "magnetic_order": "none"}, "notes_on_the_results": {"notes": ["By Löwdin's projections, F1's p orbital along the axis of Vzz holds 1.79 electrons, and the two across it 1.92 each on average; F2's p orbital along the axis of Vzz holds 1.95 electrons, and the two across it 1.83 each on average. These counts move charge from anions to cations, so they compare only between sites with like neighbours, and to about 0.03 electron. In our tests an imbalance of under 0.2 electron followed the gradient poorly.", "The remaining notes are on the crystal's structure and ground state.", "The crystal lies 46 meV per atom above another structure of this formula, one from our own calculations in space group Pbcn.", "Another structure of this formula, a measured one (COD 1523455) in space group C2/c, lies 40 meV per atom below the crystal."]}, "run_times": {"this_property": ["r²SCAN+rVV10 single point with electric field gradients (6 atoms, 405 k-points): 11 s on 4 vCPUs (AMD EPYC).", "r²SCAN+rVV10 single point (6 atoms, 405 k-points): 15 s on 4 vCPUs (AMD EPYC).", "Together these used 1.7 vCPU-minutes."]}}